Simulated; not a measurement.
{"formula": "Cr", "space_group": "Im-3m", "property": "the elastic constants, and the bulk, shear and Young's moduli", "method": {"name": "small strains, starting from the crystal as relaxed in r²SCAN+D3", "program": "our DFT code", "run_in": "r²SCAN+D3", "as_run": ["Our DFT code strained the relaxed crystal, in r²SCAN+D3."], "in_general": "The cell is strained slightly along each independent direction, its atoms are relaxed, and the elastic constants are read from the stresses, in the ground state's own method and magnetic order. The moduli are Hill's means for a dense polycrystal at 0 K. They say how a perfect crystal gives at first, and nothing of when it yields or breaks. Our DFT code, VASP or ABINIT gives the forces and stresses, and our own scripts fit the constants to them. Outside our DFT code they also relax the atoms, and they correct VASP's stress for its cutoff."}, "notes": ["Our DFT code strained the relaxed crystal, in r²SCAN+D3."], "structure": {"cell": {"a": 2.938}, "sites": [["Cr", "2a", 0, 0, 0]], "relaxed_in": "r²SCAN+D3", "starting_structure": "a measured one from the Crystallography Open Database"}, "values": {"bulk_modulus_in_GPa": 113, "shear_modulus_in_GPa": 128, "Young's_modulus_in_GPa": 279}, "notes_on_the_results": {"notes": ["Elastic constants in GPa (atoms relaxed under strains of about 2%): C₁₁ = 324, C₁₂ = 8.0, C₄₄ = 111.", "A polycrystal, by Hill's mean: bulk modulus 113 GPa, shear modulus 128 GPa, Young's modulus 279 GPa, Poisson's ratio 0.09."]}, "run_times": {"this_calculation": ["Our DFT code, r²SCAN+D3 relaxation in a fixed cell for the elastic constants, 3 runs (2 atoms, 28×28×28 k-mesh, spin-polarised, 1 step): 6 to 28 s each on 16 vCPUs (AMD EPYC), summing to 62 s."]}}